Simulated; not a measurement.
{"material": "amorphous Si₄O₅N₂", "defect": "N in place of O", "method": "These results are calculated by density functional theory, in the hybrid HSE06 unless a key names another functional. The film is modelled by 6 periodic cells, with no surface, which were chosen from 32 for a low energy, a wide gap and few dangling bonds. First learned NEP potentials quenched them from the melt at about 4 K/ps and a chosen density, with springs against gas molecules, and the learned PET-MAD-S 1.6 annealed those. r²SCAN then aged each by keeping whichever of over 100 local disturbances lowered it, and r²SCAN+rVV10 relaxed it to zero stress. Plain r²SCAN then relaxed its atoms once more. Each site is a random O atom of a cell. The film only relaxes about the defect, and isn't melted or annealed with it, so an impurity that was there during growth may be bonded otherwise. Our plane-wave PAW DFT code relaxed each charge at fixed volume and spin, first in r²SCAN (500 eV) from distorted starts and from the neighbouring charges' structures, and then in HSE06 (450 eV) from the best of those, at the k-point (¼, ¼, ¼), with Γ too for the band edges. Spin–orbit coupling and zero-point motion are left out. Charged cells have Kumagai and Oba's correction, and vertical levels that of Gake et al., both in our own code, with the film's dielectric constants from perturbation theory in r²SCAN, at Γ in one to three of its cells.", "known_error": "In our tests, mostly on vacancies, H and main-group guests in oxides and nitrides, a site's thermodynamic level in HSE06 moved by 0.05 eV in VASP at the same structures (root mean square), by 0.2 in a cell four times as large, and by 0.2 with 60% more starts, which moved a mean of six sites by 0.1. Most hardly moved, and a few by 1 eV or more. Those starts moved HSE06's vertical levels by 0.4 eV, and formation energies in both HSE06 and r²SCAN by 0.2, apart from two sites in Si₃N₄. Where we compared them, HSE06's gaps of such cells lay from about 1.5 eV under measured ones (SiO₂ and AlN) to about 1 over (Nb₂O₅), so whether a level near an edge is in a real film's gap isn't settled.", "check_against_measurements": "We found no measured level of an identified defect in an amorphous nitride. In HSE06, eleven vertical levels in amorphous oxides were 0.9 eV from measured absorption, photoemission and detrapping energies (root mean square), which misses our bar of 0.6, though an absorption also has the attraction that these leave out. The error in a change was 1.2 eV, against 2.1 for predicting none. HSE06's thermodynamic levels in two silicate glasses failed against redox potentials in melts: under 80% of pairs were in order, and changes were worse than predicting none. A melt compensates each charge and these cells don't, and the errors follow the defect's charge, by about 1 eV for each unit.", "warnings": ["Some of these results are doubtful; see the notes after them."], "definitions": "A level is the Fermi level at which two relaxed charges are equal in energy, whatever barrier lies between them. A vertical level keeps the atoms of its first charge, and has no attraction between electron and hole. Each method's edges are its own highest filled and lowest empty levels of the same cell with nothing added. They can be tail states, and they and the film's own traps can lie on the miscoordinated atoms that a fast quench leaves. U is the level at which a charge gains an electron less that at which it loses one. It is given only at sites where every carrier is on or beside the defect, so its mean needn't be the difference of the mean levels. A carrier counts as spread if under about half of it lies in a sphere of 15 atoms' volume. So small a cell can't hold a shallow, hydrogen-like state. A state with no unpaired electron is spin-restricted. Each method has its own state of each charge, which is the lowest that it found, except that one with a spread carrier has to be 0.7 eV lower to count, and one with a carrier trapped elsewhere 0.5 eV. Charges that weren't tried can be lower, as the film itself can trap further carriers. A bond is any contact within 0.45 Å of the covalent radii's sum that no third atom bridges at over 80°. Formation energies have the Fermi level at the method's own valence edge, and exchange atoms with N₂ molecules and O₂ molecules. They leave out what the glass itself gained, where undoing the defect shows a gain. An atom's spin or share is that in its Voronoi cell.", "charges_tried": ["+1", "0", "−1"], "site": "5 of 6", "place_angstrom": [4.19, 5.6, 5.84], "bonds_of_the_O_that_was_there_in_r2scan": "Si at 1.62, Si at 1.62 Å", "the_host_cells_atoms_by_number_of_bonds_in_r2scan": {"N": {"2": 1, "3": 19}, "O": {"2": 49, "3": 1}, "Si": {"4": 40}}, "structure_before_relaxing_made_from_the_r2scan_host": {"lattice_angstrom": [[11.436, -0.091, 0.064], [-0.092, 11.406, 0.148], [0.065, 0.148, 11.152]], "positions_angstrom": {"N1": [10.45, 8.49, 7.92], "N2": [9.74, 11.21, 1.17], "N3": [2.96, 6.52, 1.05], "N4": [5.6, 7.33, 1.32], "N5": [2.16, 5.39, 9.82], "N6": [3.51, 3.82, 0.92], "N7": [4.33, 5.38, 3.16], "N8": [11.22, 1.05, 9.98], "N9": [2.45, 9.31, 1.1], "N10": [0.33, 5.61, 5.06], "N11": [7.03, 7.51, 9.93], "N12": [4.31, 1.19, 1.29], "N13": [8.2, 6.93, 7.5], "N14": [7.2, 0.73, 1.1], "N15": [5.28, 9.98, 1.99], "N16": [6.26, 11.31, 6.02], "N17": [2.19, 2.65, 9.19], "N18": [9.1, 6.66, 4.91], "N19": [1.09, 6.95, 7.54], "N20": [9.8, 6.37, 9.81], "O21": [6.23, 3.07, 0.58], "O22": [2.22, 8.06, 9.94], "O23": [4.86, 5.73, 10.52], "O24": [0.94, 4.33, 7.57], "O25": [7.29, 8.11, 3.23], "O26": [6.69, 2.39, 7.07], "O27": [11.41, 8.08, 5.4], "O28": [8.11, 5.45, 2.86], "O29": [5.93, 6.0, 7.82], "O30": [3.61, 6.83, 8.09], "O31": [10.62, 11.05, 7.28], "O32": [7.74, 1.95, 4.75], "O33": [1.38, 9.65, 6.94], "O34": [5.77, 0.77, 3.4], "O35": [5.89, 3.79, 4.95], "O36": [8.21, 4.31, 6.11], "O37": [3.22, 10.98, 3.24], "O38": [0.96, 0.05, 1.4], "O39": [11.27, 3.72, 9.96], "O40": [10.38, 4.05, 3.48], "O41": [2.35, 0.18, 10.29], "O42": [8.47, 3.08, 1.95], "O43": [10.83, 7.11, 2.96], "O44": [11.01, 2.24, 1.1], "O45": [3.73, 8.16, 3.11], "O46": [1.71, 4.38, 3.02], "O47": [0.44, 7.33, 0.61], "O48": [10.23, 5.76, 7.17], "O49": [0.22, 10.03, 10.8], "O50": [4.71, 2.51, 9.94], "O51": [1.6, 0.58, 7.84], "O52": [6.08, 8.7, 7.55], "O53": [3.87, 2.71, 3.37], "O54": [4.31, 1.54, 7.54], "O55": [10.2, 5.16, 1.26], "O56": [7.99, 11.05, 3.52], "O57": [0.58, 2.87, 4.9], "O58": [8.27, 10.01, 7.29], "O59": [7.67, 9.54, 1.24], "O60": [1.11, 0.33, 5.26], "O61": [4.05, 4.14, 7.96], "O62": [9.16, 7.47, 0.86], "O63": [9.38, 10.39, 9.61], "O64": [6.46, 6.28, 4.73], "O65": [7.49, 5.68, 11.44], "O66": [6.15, 11.28, 8.44], "O67": [10.83, 0.9, 3.4], "O68": [8.9, 2.52, 10.7], "O69": [1.83, 1.58, 3.05], "Si70": [0.71, 1.43, 4.19], "Si71": [5.82, 1.01, 7.18], "Si72": [3.29, 4.06, 2.65], "Si73": [7.16, 3.13, 5.7], "Si74": [1.98, 7.77, 0.42], "Si75": [6.14, 6.56, 11.08], "Si76": [6.46, 8.71, 1.93], "Si77": [10.53, 6.76, 1.38], "Si78": [0.43, 4.24, 4.03], "Si79": [8.2, 10.95, 1.85], "Si80": [5.21, 5.24, 4.64], "Si81": [10.77, 6.86, 4.54], "Si82": [9.67, 10.0, 8.05], "Si83": [0.43, 5.59, 6.76], "Si84": [7.76, 6.69, 3.84], "Si85": [3.83, 2.69, 8.61], "Si86": [10.4, 10.98, 10.72], "Si87": [9.7, 7.01, 8.34], "Si88": [2.21, 6.85, 8.86], "Si89": [10.54, 2.49, 10.7], "Si90": [0.77, 11.15, 6.87], "Si91": [4.67, 2.62, 0.38], "Si92": [5.69, 0.29, 1.81], "Si93": [3.62, 9.64, 2.38], "Si94": [8.71, 5.83, 6.33], "Si95": [0.4, 8.38, 6.9], "Si96": [3.38, 1.22, 2.77], "Si97": [1.27, 4.06, 9.17], "Si98": [7.68, 2.35, 0.74], "Si99": [6.68, 10.19, 7.3], "Si100": [4.44, 5.62, 7.44], "Si101": [7.05, 0.5, 4.37], "Si102": [8.53, 6.79, 10.74], "Si103": [6.75, 7.35, 8.24], "Si104": [4.18, 6.84, 2.22], "Si105": [1.48, 10.52, 0.4], "Si106": [1.43, 1.13, 9.33], "Si107": [9.27, 4.42, 2.36], "Si108": [3.35, 5.38, 11.11], "Si109": [11.04, 0.76, 1.8], "N110": [4.19, 5.6, 5.84]}}, "gap_in_hse06_ev": 5.08, "gap_in_r2scan_ev": 4.14, "levels": [{"charges": "+1/0", "above_valence_edge_in_hse06_ev": 0.22, "below_conduction_edge_in_hse06_ev": 4.86, "above_valence_edge_in_r2scan_ev": -0.36, "notes_on_hse06": ["Here a carrier lies mainly on the film's atoms beyond the defect's first neighbours at charge +1, in a trap that the film has anyway or that the defect made."]}, {"charges": "0/−1", "above_valence_edge_in_hse06_ev": 1.41, "below_conduction_edge_in_hse06_ev": 3.67, "above_valence_edge_in_r2scan_ev": 0.76}], "vertical_levels": [{"from_charge": "0", "to_charge": "−1", "above_valence_edge_in_hse06_ev": 2.75, "below_conduction_edge_in_hse06_ev": 2.33}, {"from_charge": "−1", "to_charge": "0", "above_valence_edge_in_hse06_ev": 0.21, "below_conduction_edge_in_hse06_ev": 4.88}], "states_in_hse06": [{"charge": "+1", "unpaired_electrons": 2, "carriers": "some trapped elsewhere in the film", "lowest_of_the_charges_tried_at_fermi_levels": "below 0.22 eV", "formation_energy_in_hse06_ev": 5.17, "formation_energy_in_r2scan_ev": 5.66, "correction_included_in_hse06_ev": 0.38, "bonds_of_the_added_N": "Si at 1.71, Si at 1.71 Å", "atoms_with_most_spin": [{"atom": "N110", "spin": 0.87}, {"atom": "N20", "spin": 0.81, "from_the_added_atom_angstrom": 6.9, "bonds": "Si at 1.67, Si at 1.70 Å"}], "unpaired_electrons_tried_in_either_method": [0, 2], "starts": {"HSE06": 2, "r²SCAN": 13}, "largest_force_ev_per_angstrom": 0.014, "relaxed_positions_of_atoms_that_moved_over_0.15_angstrom": {"O62": [9.27, 7.54, 0.68], "N110": [4.04, 5.39, 5.83]}}, {"charge": "0", "unpaired_electrons": 1, "carriers": "on or beside the defect", "lowest_of_the_charges_tried_at_fermi_levels": "above 0.22 eV and below 1.41 eV", "formation_energy_in_hse06_ev": 5.39, "formation_energy_in_r2scan_ev": 5.3, "bonds_of_the_added_N": "Si at 1.71, Si at 1.71 Å", "atoms_with_most_spin": [{"atom": "N110", "spin": 0.87}], "unpaired_electrons_tried_in_either_method": [1], "starts": {"HSE06": 1, "r²SCAN": 11}, "largest_force_ev_per_angstrom": 0.037, "relaxed_positions_of_atoms_that_moved_over_0.15_angstrom": {"N110": [4.04, 5.42, 5.84]}}, {"charge": "−1", "unpaired_electrons": 0, "lowest_of_the_charges_tried_at_fermi_levels": "above 1.41 eV", "formation_energy_in_hse06_ev": 6.8, "formation_energy_in_r2scan_ev": 6.06, "correction_included_in_hse06_ev": 0.36, "bonds_of_the_added_N": "Si at 1.62, Si at 1.62 Å", "unpaired_electrons_tried_in_either_method": [0], "starts": {"HSE06": 1, "r²SCAN": 6}, "largest_force_ev_per_angstrom": 0.044, "relaxed_positions_of_atoms_that_moved_over_0.15_angstrom": {"O61": [4.08, 4.19, 8.13], "N110": [4.0, 5.53, 5.8]}}], "notes_on_the_results": {"warnings": ["HSE06 often shares a hole between two O in silica, as at five of our six sites of Al there, where spin resonance finds it on one."]}}